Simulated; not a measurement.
{"formula": "ScAg2Al", "space_group": "Fm-3m", "property": "surface energy and work function", "of": {"face": "(1 0 0)", "termination": "half a plane of Ag, with ScAl at 1.64 Å beneath it as cut"}, "method": {"name": "r²SCAN on a slab", "program": "dft", "known_error": "In our r²SCAN tests, work functions were 0.2 eV too low on average and up to 0.7 (37 faces of 16 crystals), and five elements' mean surface energies within 21% of measurement; compounds' are untested."}, "notes": ["The surface stress is rough: in our test on one face of a metal, it went from 0.8 to 1.9 N/m with the mesh and the thickness.", "The cut leaves half of one plane on each side, and a face that ends in a whole plane can have very different values.", "The cut breaks 18.6 Ag–Ag (3.28 Å), 18.6 Ag–Al (2.84 Å), 18.6 Sc–Ag (2.84 Å) and 9.3 Sc–Al (3.28 Å) bonds per nm², for the two new faces together.", "The slab is bare and stoichiometric. A learned potential (PET-OMat) chose its cut and starting positions, from which r²SCAN relaxed it. A reconstruction may have been missed, and no other thickness was tried."], "structure": {"cell": {"a": 6.559}, "sites": [["Sc", "4a", 0, 0, 0], ["Ag", "8c", 0.25, 0.25, 0.25], ["Al", "4b", 0.5, 0.5, 0.5]], "relaxed_in": "r²SCAN", "starting_structure": "a measured one from the Crystallography Open Database", "slab": {"atoms": 40, "thickness_A": 16.4, "surface_cell": {"a": 4.64, "b": 9.28, "gamma": 90.0}}}, "values": {"surface_energy_J_per_m2": 1.47, "work_function_eV": 4.03, "tensile_surface_stress_averaged_over_directions_N_per_m": 1.7, "outer_atoms_move_out_from_slab_middle_A": {"Ag": -0.15}}, "ground_state": {"method": "r²SCAN", "program": "dft", "energy_above_hull_meV_per_atom": 0, "magnetic_order": "none"}, "notes_on_the_results": {"notes": ["Another cut of this face gives 1.44 J/m², as the mean of its two sides."]}, "run_times": {"this_property": ["The learned potential PET-OMat, first guess at the structure, which DFT may not use (4 atoms): 7 s on 4 vCPUs (AMD EPYC).", "The learned potential PET-OMat, screening and relaxations of candidate slabs, 3 runs (at most 112 atoms): from 31 s (1 face) to 1.9 min (8 faces) on 16 vCPUs, summing to 3.0 min.", "r²SCAN relaxation in a fixed cell, 5 runs (cell with vacuum): from 17 s (16 atoms, 64 k-points, 4 steps) to 2.0 min (32 atoms, 40 k-points, 7 steps) on 16 vCPUs (AMD EPYC), summing to 4.0 min.", "r²SCAN single point, 6 runs: from 17 s (20 atoms, 144 k-points, cell with vacuum) to 1.7 min (32 atoms, 84 k-points, cell with vacuum) on 16 vCPUs (AMD EPYC), summing to 4.3 min.", "r²SCAN single point, 4 runs: from 33 s (4 atoms, 2,592 k-points) to 60 s (4 atoms, 3,024 k-points) on 4 vCPUs (AMD EPYC), summing to 3.0 min.", "Together these used 3.2 vCPU-hours.", "These runs were for 5 cuts of its faces together."]}}